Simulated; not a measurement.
{"formula": "C14H10N2O6V", "space_group": "P-1", "property": "orbital make-up of the electronic states", "method": {"name": "r²SCAN+rVV10, with Löwdin's projections of the states", "program": "our DFT code", "known_error": "In our tests on 61 crystals, our DFT code and VASP agreed within 0.05 eV on a centre and 1 point on a share nine times in ten, but another choice of orbitals often changes a share by 10 to 60% of itself, and typically moves a centre by 0.1 eV, or by 0.3 for an early metal's d and 0.7 for a metal's p."}, "notes": ["Our DFT code projects the states on free atoms' orbitals, made orthogonal by Löwdin's method, and our own script averages over energy, so counts and shares are approximate.", "A shell's centre is the mean energy of the middle 80% of its filled states, over all its element's atoms, and its marks are the means around their 10% and 90% points. Its count includes its share of the bonds, so a formally empty shell has one too.", "What a shell has below the lowest energy that is counted, as in the 2s bands of N, O and F, is left out, so its count can be short.", "Energies are from the valence-band top, and states are counted down to −12 eV. A shell may have gaps between its marks, so its centre is a mean and needn't be a level. Weight in a distant band can pull a mark far out, and the centre too.", "The shares of the highest filled and the lowest empty state are means over any states that are degenerate with them. Those within 0.3 eV can differ, since a flatter band nearby can outweigh that state.", "The rest of the states lies in shells that aren't named, such as most elements' outer s, or in no orbital, as between the atoms. Most metals' empty p shells aren't projected on, so their neighbours' counts and shares take in part of that weight.", "The remaining notes are on the crystal's structure and ground state.", "Without a U, the gap in r²SCAN+rVV10 of a compound with moments on an open d shell can be several times too narrow.", "r²SCAN+rVV10 can choose the wrong magnetic order, or give one to a crystal that really has none."], "caution": "The crystal's structure or ground state is in some doubt; see the notes after the results.", "values": {"filled_shells": {"N 2p": {"electrons_per_atom": 3.4, "centre_eV": -5.17, "lower_mark_eV": -9.2, "upper_mark_eV": -2.3}, "H 1s": {"electrons_per_atom": 0.6, "centre_eV": -6.77, "lower_mark_eV": -9.8, "upper_mark_eV": -4.0}, "V 3d": {"electrons_per_atom": 3.1, "centre_eV": -3.11, "lower_mark_eV": -6.6, "upper_mark_eV": 0.0}, "C 2p": {"electrons_per_atom": 2.5, "centre_eV": -5.72, "lower_mark_eV": -9.5, "upper_mark_eV": -2.2}, "O 2p": {"electrons_per_atom": 4.7, "centre_eV": -4.56, "lower_mark_eV": -8.5, "upper_mark_eV": -2.2}}, "shares_within_0.3_eV_of_the_valence_band_top_percent": {"V 3d": 78, "O 2p": 11, "C 2p": 9, "H 1s": 1, "the rest": 1}, "shares_within_0.3_eV_of_the_conduction_band_bottom_percent": {"C 2p": 64, "N 2p": 18, "V 3d": 11, "O 2p": 4, "the rest": 3}, "shares_of_the_highest_filled_state_percent": {"V 3d": 77, "O 2p": 12, "C 2p": 10, "the rest": 1}, "shares_of_the_lowest_empty_state_percent": {"C 2p": 58, "N 2p": 22, "V 3d": 13, "O 2p": 3, "the rest": 3}, "other_spins_edge_below_the_valence_band_top_eV": 1.1, "other_spins_edge_above_the_conduction_band_bottom_eV": 0.14, "top_and_bottom_have_opposite_spins": true}, "structure": {"cell": {"a": 7.525, "b": 9.655, "c": 9.609, "alpha": 90.54, "beta": 73.84, "gamma": 82.01}, "sites": [["N", "2i", 0.0514, 0.1556, 0.1876], ["N", "2i", 0.1778, 0.6825, 0.5914], ["H", "2i", 0.0923, 0.7504, 0.1762], ["H", "2i", 0.1588, 0.229, 0.5823], ["H", "2i", 0.1906, 0.5335, 0.9476], ["H", "2i", 0.2502, 0.1341, -0.0098], ["H", "2i", 0.2882, 0.8726, 0.9766], ["H", "2i", 0.2761, 0.6579, 0.8544], ["H", "2i", 0.2888, 0.4881, 0.4925], ["H", "2i", 0.3799, 0.0788, 0.3825], ["H", "2i", 0.5147, 0.5786, 0.2835], ["H", "2i", 0.5158, 0.835, 0.2686], ["V", "2i", 0.0098, 0.3962, 0.2333], ["C", "2i", 0.0484, 0.0564, 0.7028], ["C", "2i", 0.0557, 0.9094, 0.7041], ["C", "2i", 0.0803, 0.8637, 0.1793], ["C", "2i", 0.1693, 0.0778, 0.0769], ["C", "2i", 0.1674, 0.116, 0.5829], ["C", "2i", 0.1801, 0.8226, 0.5863], ["C", "2i", 0.1891, 0.9315, 0.069], ["C", "2i", 0.2885, 0.0324, 0.4721], ["C", "2i", 0.2962, 0.599, 0.4845], ["C", "2i", 0.2991, 0.8836, 0.4709], ["C", "2i", 0.3869, 0.3593, 0.0643], ["C", "2i", 0.3874, 0.3231, 0.2207], ["C", "2i", 0.4213, 0.6506, 0.3677], ["C", "2i", 0.422, 0.7927, 0.3598], ["O", "2i", 0.0562, 0.4452, 0.7065], ["O", "2i", 0.1593, 0.6172, 0.8959], ["O", "2i", 0.2186, 0.3987, 0.0532], ["O", "2i", 0.2257, 0.3372, 0.3124], ["O", "2i", 0.4636, 0.7159, 0.7513], ["O", "2i", 0.4693, 0.6514, 0.0341]], "relaxed_in": "r²SCAN+rVV10", "starting_structure": "a measured one from the Crystallography Open Database"}, "ground_state": {"method": "r²SCAN+rVV10", "program": "our DFT code", "energy_above_hull_meV_per_atom": 185, "magnetic_order": "ferromagnetic", "kind_of_order_is_decided_in_this_method": false}, "notes_on_the_results": {"notes": ["The remaining notes are on the crystal's structure and ground state.", "The magnetic order is undecided, since the lowest states are too close to rank with confidence.", "The gap depends on the order: in r²SCAN+rVV10 and on the same k-points, another state, with opposed spins and no net moment, has a gap that is 0.09 eV wider."]}, "run_times": {"this_property": ["Our DFT code, r²SCAN+rVV10 single point with density of states (66 atoms, 36 k-points, 288-point k-mesh for the density of states, spin-polarised): 6.1 min on 16 vCPUs (AMD EPYC)."]}}